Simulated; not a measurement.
{"formula": "CsAu2F7", "space_group": "C2/c", "property": "band gap under pressure", "method": {"name": "r²SCAN, from cells of slightly less and more volume with the shape and atoms relaxed, at 0 K", "program": "dft", "known_error": "In our tests of r²SCAN on nine mostly stiff crystals without moments, the gap's dE/d ln V was on average 1.0 eV from the measured one and its dE/dP 7 meV per GPa, though a soft crystal's error per GPa can be many times that."}, "notes": ["The slopes leave out spin–orbit coupling, which can change them.", "The remaining notes are on the crystal's structure and ground state.", "In our tests on compounds of Rh, Ir, Pd, Pt or Au with oxygen or a halogen, the gap in r²SCAN was typically 30 to 50% narrower than HSE06's, which may itself be too wide.", "With spin–orbit coupling a gap in r²SCAN is usually too narrow, so it needn't be nearer the real one than the gap without."], "caution": "Some of these results are doubtful; see the notes after them.", "structure": {"cell": {"a": 11.452, "b": 10.803, "c": 7.464, "beta": 125.14}, "sites": [["Cs", "4e", 0, 0.193, 0.25], ["Au", "8f", 0.1868, 0.3999, 0.8533], ["F", "4e", 0, 0.6805, 0.25], ["F", "8f", 0.1322, 0.0333, 0.0486], ["F", "8f", 0.1421, 0.453, 0.4478], ["F", "8f", 0.2328, 0.2509, 0.7628]], "relaxed_in": "r²SCAN", "starting_structure": "a calculated one from the Materials Project"}, "values": {"gap_slope_with_pressure_meV_per_GPa": -55.2, "gap_slope_with_log_volume_eV": 0.9, "least_direct_gap_slope_with_log_volume_eV": 0.78, "hydrostatic_bulk_modulus_GPa": 16.2}, "ground_state": {"method": "r²SCAN", "program": "dft", "energy_above_hull_meV_per_atom": 0, "band_gap_eV": 2.4, "band_gap_with_spin_orbit_eV": 2.27, "magnetic_order": "none"}, "notes_on_the_results": {"notes": ["With 2% less and more volume (steps of 0.02 in ln V), and the shape and atoms relaxed, the pressure changes by +0.35 and −0.30 GPa, which is a bulk modulus of 16.2 GPa. Each 1% of volume changes a by 0.19%, b by 0.38% and c by 0.26%, and the angles too.", "The r²SCAN gap changes by −19 meV when squeezed and by +17 meV when stretched, so dE/d ln V is 0.90 eV and dE/dP is −55.2 meV per GPa.", "The least direct gap changes by −16 meV when squeezed and by +15 meV when stretched, so its dE/d ln V is 0.78 eV and its dE/dP is −48.0 meV per GPa.", "Its elastic constants didn't settle whether the structure is mechanically stable, and these results are for it with its symmetry kept.", "A slope of under 1 eV in the volume is within the method's error, so even its sign is unsure."]}, "run_times": {"this_property": ["r²SCAN relaxation in a fixed cell, 9 runs (20 atoms, 100 k-points): from 9 s (1 step) to 29 s (5 steps) on 16 vCPUs (AMD EPYC), summing to 2.8 min.", "r²SCAN single point with band energies, 3 runs (20 atoms, 3×3×3 k-mesh): from 6 s to 9 s (both of those: bands at 36 k-points) on 16 vCPUs (AMD EPYC), summing to 24 s.", "Together these used 51 vCPU-minutes."]}}